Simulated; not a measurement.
{"formula": "YZr5Si5O20(PO4)", "space_group": "C222", "property": "electric field gradients and quadrupole couplings", "method": {"name": "r²SCAN", "program": "dft", "known_error": "In our tests on 74 crystals, 83 quadrupole couplings of various elements lay typically 10% from the measured ones, and within 25% four times in five, though small ones can be far off."}, "notes": ["The gradients are for atoms at rest. Vzz is the tensor's principal value of largest size. A coupling is the size of eQVzz/h, for the isotope's tabulated quadrupole moment Q (Stone, IAEA, INDC(NDS)-0833, 2021). A site's number counts its element's sites in the structure's order.", "The remaining notes are on the crystal's structure and ground state.", "The gap in r²SCAN is typically 20 to 30% too narrow, by our tests."], "caution": "Some of these results are doubtful; see the notes after them.", "structure": {"cell": {"a": 5.97, "b": 9.443, "c": 28.424}, "sites": [["Y", "4k", 0.25, 0.25, 0.5861], ["Zr", "2a", 0, 0, 0], ["Zr", "2c", 0.5, 0, 0.5], ["Zr", "4i", 0, 0, 0.3281], ["Zr", "4j", 0, 0.5, 0.1643], ["Zr", "4k", 0.25, 0.25, 0.2461], ["Zr", "4k", 0.25, 0.25, 0.9179], ["Si", "2b", 0, 0.5, 0], ["Si", "2d", 0, 0, 0.5], ["Si", "4i", 0, 0, 0.164], ["Si", "4j", 0, 0.5, 0.3279], ["Si", "4k", 0.25, 0.25, 0.0821], ["Si", "4k", 0.25, 0.25, 0.7533], ["P", "4k", 0.25, 0.25, 0.4145], ["O", "8l", 0.0703, 0.1577, 0.7231], ["O", "8l", 0.0707, 0.1583, 0.0518], ["O", "8l", 0.0707, 0.3417, 0.1124], ["O", "8l", 0.0715, 0.3415, 0.7838], ["O", "8l", 0.0909, 0.3405, 0.4448], ["O", "8l", 0.0921, 0.1597, 0.3841], ["O", "8l", 0.1783, 0.4061, 0.2976], ["O", "8l", 0.1792, 0.0916, 0.1943], ["O", "8l", 0.1795, 0.0917, 0.8662], ["O", "8l", 0.1793, 0.4083, 0.9697], ["O", "8l", 0.186, 0.0892, 0.5298], ["O", "8l", 0.1864, 0.4131, 0.6425]], "relaxed_in": "r²SCAN", "starting_structure": "a calculated one from the Materials Project"}, "values": {"sites": {"Y": {"Vzz_1e21_V_per_m2": 6.02, "asymmetry": 0.53}, "Zr1": {"Vzz_1e21_V_per_m2": 4.26, "asymmetry": 0.25, "isotope": "91Zr", "quadrupole_coupling_size_MHz": 18.1, "highest_NQR_line_MHz": 5.37}, "Zr2": {"Vzz_1e21_V_per_m2": -11.1, "asymmetry": 0.17, "isotope": "91Zr", "quadrupole_coupling_size_MHz": 47.1, "highest_NQR_line_MHz": 14.1}, "Zr3": {"Vzz_1e21_V_per_m2": -6.78, "asymmetry": 0.5, "isotope": "91Zr", "quadrupole_coupling_size_MHz": 28.9, "highest_NQR_line_MHz": 8.29}, "Zr4": {"Vzz_1e21_V_per_m2": 4.02, "asymmetry": 0.25, "isotope": "91Zr", "quadrupole_coupling_size_MHz": 17.1, "highest_NQR_line_MHz": 5.07}, "Zr5": {"Vzz_1e21_V_per_m2": 5.62, "asymmetry": 0.19, "isotope": "91Zr", "quadrupole_coupling_size_MHz": 23.9, "highest_NQR_line_MHz": 7.12}, "Zr6": {"Vzz_1e21_V_per_m2": 4.41, "asymmetry": 0.26, "isotope": "91Zr", "quadrupole_coupling_size_MHz": 18.8, "highest_NQR_line_MHz": 5.56}, "Si1": {"Vzz_1e21_V_per_m2": -2.13, "asymmetry": 0.07}, "Si2": {"Vzz_1e21_V_per_m2": -3.28, "asymmetry": 0.04}, "Si3": {"Vzz_1e21_V_per_m2": -2.15, "asymmetry": 0.06}, "Si4": {"Vzz_1e21_V_per_m2": -2.88, "asymmetry": 0.03}, "Si5": {"Vzz_1e21_V_per_m2": -2.11, "asymmetry": 0.05}, "Si6": {"Vzz_1e21_V_per_m2": -2.03, "asymmetry": 0.04}, "P": {"Vzz_1e21_V_per_m2": -0.26, "asymmetry": 0.89}, "O1": {"Vzz_1e21_V_per_m2": 4.94, "asymmetry": 0.68, "Vzz_axis": "towards a neighbouring Si", "isotope": "17O", "quadrupole_coupling_size_MHz": 3.05, "highest_NQR_line_MHz": 0.853}, "O2": {"Vzz_1e21_V_per_m2": 4.55, "asymmetry": 0.83, "Vzz_axis": "towards a neighbouring Si", "isotope": "17O", "quadrupole_coupling_size_MHz": 2.82, "highest_NQR_line_MHz": 0.766}, "O3": {"Vzz_1e21_V_per_m2": 4.56, "asymmetry": 0.83, "Vzz_axis": "towards a neighbouring Si", "isotope": "17O", "quadrupole_coupling_size_MHz": 2.82, "highest_NQR_line_MHz": 0.768}, "O4": {"Vzz_1e21_V_per_m2": 4.66, "asymmetry": 0.81, "Vzz_axis": "towards a neighbouring Si", "isotope": "17O", "quadrupole_coupling_size_MHz": 2.89, "highest_NQR_line_MHz": 0.788}, "O5": {"Vzz_1e21_V_per_m2": 9.8, "asymmetry": 0.09, "Vzz_axis": "towards a neighbouring P", "isotope": "17O", "quadrupole_coupling_size_MHz": 6.06, "highest_NQR_line_MHz": 1.82}, "O6": {"Vzz_1e21_V_per_m2": 9.57, "asymmetry": 0.11, "Vzz_axis": "towards a neighbouring P", "isotope": "17O", "quadrupole_coupling_size_MHz": 5.93, "highest_NQR_line_MHz": 1.77}, "O7": {"Vzz_1e21_V_per_m2": 4.45, "asymmetry": 0.8, "Vzz_axis": "towards a neighbouring Si", "isotope": "17O", "quadrupole_coupling_size_MHz": 2.75, "highest_NQR_line_MHz": 0.753}, "O8": {"Vzz_1e21_V_per_m2": 4.48, "asymmetry": 0.85, "Vzz_axis": "towards a neighbouring Si", "isotope": "17O", "quadrupole_coupling_size_MHz": 2.77, "highest_NQR_line_MHz": 0.752}, "O9": {"Vzz_1e21_V_per_m2": 4.52, "asymmetry": 0.84, "Vzz_axis": "towards a neighbouring Si", "isotope": "17O", "quadrupole_coupling_size_MHz": 2.8, "highest_NQR_line_MHz": 0.761}, "O10": {"Vzz_1e21_V_per_m2": 4.54, "asymmetry": 0.83, "Vzz_axis": "towards a neighbouring Si", "isotope": "17O", "quadrupole_coupling_size_MHz": 2.81, "highest_NQR_line_MHz": 0.763}, "O11": {"Vzz_1e21_V_per_m2": 4.81, "asymmetry": 0.55, "Vzz_axis": "at 29° to its shortest bond (to Si)", "isotope": "17O", "quadrupole_coupling_size_MHz": 2.98, "highest_NQR_line_MHz": 0.849}, "O12": {"Vzz_1e21_V_per_m2": 4.55, "asymmetry": 0.71, "Vzz_axis": "at 24° to its shortest bond (to Si)", "isotope": "17O", "quadrupole_coupling_size_MHz": 2.81, "highest_NQR_line_MHz": 0.781}}}, "ground_state": {"method": "r²SCAN", "program": "dft", "energy_above_hull_meV_per_atom": 18, "magnetic_order": "none"}, "notes_on_the_results": {"notes": ["By Löwdin's projections, O1's p orbital along the axis of Vzz holds 1.62 electrons, and the two across it 1.74 each on average; O5's p orbital along the axis of Vzz holds 1.54 electrons, and the two across it 1.77 each on average; O6's p orbital along the axis of Vzz holds 1.55 electrons, and the two across it 1.77 each on average. These counts move charge from anions to cations, so they compare only between sites with like neighbours, and to about 0.03 electron. In our tests such counts followed large changes of a gradient, but not always those of about 10%.", "Where the asymmetry is near 1, Vzz's sign and axis say little."]}, "run_times": {"this_property": ["r²SCAN single point with electric field gradients (72 atoms, 48 k-points): 41 s on 16 vCPUs (AMD EPYC).", "r²SCAN single point (72 atoms, 48 k-points): 78 s on 16 vCPUs (AMD EPYC).", "Together these used 32 vCPU-minutes."]}}